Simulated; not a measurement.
{"formula": "AtCl3", "space_group": "Cmc2_1", "property": "lattice thermal conductivity", "of": {"temperature_K": 300}, "method": {"name": "the phonons' Boltzmann equation with three-phonon, four-phonon and isotope scattering, and wave-like tunnelling between branches, on forces from r²SCAN+rVV10", "program": "The DFT code, phono3py 4.13 and FourPhonon 1.3, with our own scripts for the force constants", "known_error": "In our tests near 300 K, some in PBEsol, crystals that were too anharmonic for this method or had imaginary modes came out at 0.3 to 4 times the measured value."}, "notes": ["An element's sites are numbered in the order in which the structure lists them.", "At is taken as one isotope, and the defects that radioactive decay leaves in a real crystal, which lower its conductivity, are left out.", "Wavevectors q are in the reciprocal axes of the conventional cell. After ≡ comes the shortest equivalent one.", "The vibrations are calculated without spin–orbit coupling, which can shift them with such heavy atoms.", "The remaining notes are on the crystal's structure and ground state.", "Nearly all the compounds of At from which the hull is built are copies of like elements' compounds, so a missing competing phase is likelier than usual.", "Spin–orbit coupling, left out unless a result names it, is strong in At. In our r²SCAN tests it raised four astatides' formation energies by 0.2 eV per At atom, lowered KAtF₄'s by as much, and narrowed the astatides' gaps by up to 0.9 eV.", "The gap of a halide in r²SCAN+rVV10 is typically 25 to 35% too narrow, by our tests."], "caution": "Some of these results are doubtful; see the notes after them.", "structure": {"cell": {"a": 6.51, "b": 9.624, "c": 7.828}, "sites": [["At", "4a", 0, 0.1662, 0], ["Cl", "4a", 0, 0.0889, 0.3413], ["Cl", "4a", 0, 0.2672, 0.7112], ["Cl", "4a", 0, 0.4017, 0.1281]], "relaxed_in": "r²SCAN+rVV10", "starting_structure": "a guess, made by putting other elements into another crystal's structure, with its cell estimated from like compounds, by learned potentials and a fit to DFT's volumes"}, "values": {"conductivity_W_per_m_K": null}, "ground_state": {"method": "r²SCAN+rVV10", "program": "dft", "energy_above_hull_meV_per_atom": 24, "magnetic_order": "none"}, "notes_on_the_results": {"notes": ["The conductivity isn't settled, since at 300 K the calculated widths of its phonons are on average 9.2% of their frequencies, and we trust this perturbation theory only up to 8%. The fitted force constants give no imaginary phonon.", "Much of the heat would pass by tunnelling between modes, which this method overestimates in a crystal of weakly bound layers, chains or molecules. The solution itself came to 0.42 W/(m K), as a mean over directions. That and the figures below may be far off, and count as no values. In our tests, crystals that were too anharmonic mostly came out at 0.4 to 0.9 times their measured conductivities, but CuI at 4 times. The force constants were fitted to the forces in 178 randomly displaced supercells, with Born charges found by perturbation theory with r²SCAN.", "By direction, the solution came to 0.27 W/(m K) along a, 0.38 along b and 0.62 along c. Across weak bonds the value is the least sure: in three layered crystals, other random supercells moved it by 11 to 24%, and the ratio of the best direction to the worst by up to 37%. The middle principal value, 0.38, may be too high, since 36% of it is tunnelling between modes, which this method overestimates across weakly bound chains or molecules.", "The heat capacity is 1.29 MJ/(m³ K). In displacements as large as classical thermal motion's, the cubic forces are 22% of the harmonic ones. The strongest bonds set that figure, which says little of a loosely held atom. Over all the modes, most of which carry little heat, the phonons' widths are on average 9.2% of their frequencies. Four-phonon collisions make 23% of the scattering of those that carry the heat.", "Half of the heat is carried by phonons below 22 cm⁻¹, and nine tenths below 192, in a spectrum that reaches 332 and whose widest gap runs from 251 to 291. Half is carried by free paths of over 5.7 nm, in modes that hold 1.4% of the heat capacity. Half is carried by phonons that are faster than 1.4 km/s, and half by those that live longer than 3.7 ps. These medians follow whichever modes still carry the heat, so more scattering can raise them. Those figures are of the mean over directions. In the worst one, half of the heat is carried by modes that hold 1.0% of the heat capacity, and the carriers' velocities have a median component that way of 0.92 km/s, and their lifetimes a median of 3.1 ps. In the best, those are 0.82%, 1.2 km/s and 3.9 ps.", "By frequency, in steps of 25 cm⁻¹ from zero, the shares of the heat are 57, 24, 4, 3, 2, 0, 0, 1 and 5%, with 4% above 225. By branch, counted from the lowest at each wavevector, the first 6 carry 21, 26, 28, 4, 3 and 2%, and the other 18 together 16%.", "These are the 8 modes with the largest shares of the heat on this mesh of 1,386 wavevectors, each with its number of equivalent wavevectors, its frequency, speed and lifetime, and their joint share: branch 3 at q = (0, 0, 1/9), ×2, 15 cm⁻¹, 3.0 km/s, 23 ps, 3.0%; branch 3 at q = (1/11, 1/7, 1/9), ×8, 22 cm⁻¹, 2.8 km/s, 8.3 ps, 3.0%; branch 3 at q = (1/11, 0, 1/9), ×4, 16 cm⁻¹, 2.7 km/s, 16 ps, 2.8%; branch 3 at q = (0, 1/7, 1/9), ×4, 22 cm⁻¹, 2.9 km/s, 11 ps, 2.4%; branch 3 at q = (0, 1/7, 0), ×2, 12 cm⁻¹, 2.4 km/s, 25 ps, 2.1%; branch 3 at q = (1/11, 1/7, 0), ×4, 13 cm⁻¹, 2.1 km/s, 14 ps, 1.6%; branch 2 at q = (0, 1/7, 0), ×2, 8 cm⁻¹, 1.6 km/s, 30 ps, 1.2%; branch 2 at q = (1/11, 1/7, 1/9), ×8, 11 cm⁻¹, 1.6 km/s, 9.6 ps, 1.2%. The modes nearest Γ also stand for the longer waves that the mesh misses, so their shares, and those of the lowest frequencies, depend on the mesh. The four-phonon rates are sampled at random, so the lifetime and share of a mode that is scattered mostly that way can be far off.", "It would be 27% higher without four-phonon scattering, 1% higher with one isotope of each element, and 1% lower by relaxation times, which treat every collision as resisting the flow. Tunnelling between modes gives 25% of it, or 0.11 W/(m K), which is left out of the shares of the heat above. Our own correction for the longest sound waves, which phono3py's mesh samples poorly, gives 7% of the conductivity. In grains of 100 nm, whose walls scatter every phonon, it is 0.39 W/(m K), or 93% as much. That includes 0.11 W/(m K) of tunnelling, which was calculated again with the walls' scattering added to the modes' widths. Of the heat in those grains, tunnelling aside, half is carried below 24 cm⁻¹ and nine tenths below 201, and the lowest three branches carry 72%. With tunnelling, the conductivity within such a grain is 0.25 W/(m K) along a, 0.35 along b and 0.56 along c. Tunnelling isn't calculated again for the mean values without four-phonon scattering and with one isotope of each element, but is held at 0.11 W/(m K).", "By the fitted force constants, the lowest optical mode at Γ is 38 cm⁻¹, moving the atoms mostly along a, with 79% of its kinetic energy on Cl (40% on Cl1 and 22% on Cl3) and 21% on At; and the lowest mode of the waves that double the cell, at the zone-boundary point q = (1, 0, 0) ≡ (0, 1, 0), is 24 cm⁻¹, moving the atoms mostly along a, with 55% of its kinetic energy on At and 45% on Cl (22% on Cl3 and 14% on Cl2). Under 40 cm⁻¹ the fit can be off by tens of cm⁻¹, and can hide a weak instability. A mode can be low because its atoms are heavy, so these shares needn't show which atom is held most loosely.", "At 300 K its phonons are strongly damped. Heat then also shifts their frequencies, which is left out, and can change the value by a third or more.", "A separate calculation of its harmonic spectrum, by frozen waves, found no imaginary mode at its own wavevectors.", "The remaining notes are on the crystal's structure and ground state.", "The crystal lies 24 meV per atom above another structure of this formula, one built by analogy with a form of ICl₃, in space group P-1, made of separate At₂Cl₆ molecules."]}, "run_times": {"this_property": ["Drawing of randomly displaced supercells: 2 s on 4 vCPUs (AMD EPYC).", "r²SCAN+rVV10 single point, 168 runs: from 14 s (24 atoms, 12 k-points) to 79 s (40 atoms, 18 k-points) on 16 vCPUs, summing to 80 min.", "r²SCAN+rVV10 single point, 14 runs (24 atoms): from 84 s (9 k-points) to 2.0 min (2×2×2 k-mesh) on 4 vCPUs (Intel Xeon), summing to 24 min.", "r²SCAN DFPT permittivity and Born charges with their ground state (8 atoms, 60 k-points, 240-point k-mesh for the field's response in a reduced basis, 400-point k-mesh for the sum of the electric susceptibility): 2.0 min on 16 vCPUs (AMD EPYC).", "phono3py and FourPhonon, phonon Boltzmann transport with three-phonon scattering and randomly sampled four-phonon processes, after a fit of force constants to given forces (8 atoms, 1,386 three-phonon q-points): 4.5 min on 16 vCPUs (Intel Xeon).", "Together these used 25 vCPU-hours."]}}